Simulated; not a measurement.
{"formula": "BaMgIrAl2", "space_group": "P4/mmm", "property": "Bader charges", "method": {"name": "r²SCAN, with Bader's analysis of the density", "program": "our DFT code", "known_error": "In our tests on over 100 crystals, our DFT code's and VASP's mean charges of an element differed by 0.01 e in the median, and by about 0.3 e at most, in perchlorates, where our DFT code's match a calculation with all the electrons."}, "notes": ["A Bader charge is not an oxidation state: in a salt it's usually smaller, and in an alloy it also counts how the atoms share the space.", "Our own script averages the atoms' charges, and gives any maximum of the density on a bond between two like atoms of a non-metal or metalloid to those atoms.", "Electrons between the atoms, as in an electride, count as an atom's unless the density has a maximum there.", "The values leave out spin–orbit coupling."], "caution": "The crystal's structure or ground state is in some doubt; see the notes after the results.", "structure": {"cell": {"a": 4.826, "c": 5.095}, "sites": [["Ba", "1a", 0, 0, 0], ["Mg", "1c", 0.5, 0.5, 0], ["Ir", "1d", 0.5, 0.5, 0.5], ["Al", "2e", 0, 0.5, 0.5]], "relaxed_in": "r²SCAN", "starting_structure": "a calculated one from the Alexandria database"}, "values": {"mean_charges_e": {"Ba": 0.96, "Mg": 1.39, "Ir": -4.97, "Al": 1.31}, "mean_basin_volumes_Å3": {"Ba": 29.4, "Mg": 8.8, "Ir": 52.2, "Al": 14.2}}, "ground_state": {"method": "r²SCAN", "program": "our DFT code", "energy_above_hull_meV_per_atom": 23, "magnetic_order": "ferromagnetic"}, "notes_on_the_results": {"notes": ["The remaining notes are on the crystal's structure and ground state.", "DFT often gives a metal weak moments that the real one lacks, so this one's may not be real."]}, "run_times": {"this_property": ["Our DFT code, r²SCAN single point with Bader charges (5 atoms, 700 k-points, spin-polarised): 38 s on 4 vCPUs (AMD EPYC)."]}}